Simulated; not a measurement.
{"formula": "Ag2In2Te3S", "space_group": "C2", "property": "surface energy and band edges", "of": {"face": "(0 0 1)", "terminations": ["Te, with In at 0.82 Å beneath it as cut", "Ag, with Te at 0.99 Å beneath it as cut"]}, "method": {"name": "r²SCAN+rVV10 on a slab, with HSE06 for the band edges that are marked so", "program": "dft", "known_error": "In our tests on ten faces, ionisation energies were on average 0.4 eV off in HSE06 and 0.8 in r²SCAN, and up to 1.1 and 1.7 too low (MgO), and seven faces' affinities 0.3 and 0.4 eV off on average, and up to 0.9 and 1.2; the surface energy is untested."}, "notes": ["The cut breaks 4.6 Ag–Te (2.77 to 2.81 Å), 2.3 Ag–S (2.52 Å) and 2.3 In–Te (2.80 Å) bonds per nm², for the two new faces together.", "The slab's two sides differ, so its energy and stress are their means, and any pair of numbers is in the order of the terminations.", "The slab is bare and stoichiometric. A learned potential (PET-OMat) chose its cut and starting positions, from which r²SCAN+rVV10 relaxed it, with its middle held. A reconstruction may have been missed.", "The remaining notes are on the crystal's structure and ground state.", "r²SCAN+rVV10 puts Cu's and Ag's filled d levels too high, so such a compound's gap is typically 0.6 to 1.1 eV too narrow, and can close.", "With spin–orbit coupling a gap in r²SCAN+rVV10 is usually too narrow, so it needn't be nearer the real one than the gap without."], "caution": "Some of these results are doubtful; see the notes after them.", "structure": {"cell": {"a": 13.753, "b": 6.366, "c": 6.272, "beta": 116.12}, "sites": [["Ag", "4c", 0.1113, 0, 0.8247], ["In", "4c", 0.1216, 0.4691, 0.3816], ["Te", "2a", 0, 0.735, 0], ["Te", "4c", 0.248, 0.2225, 0.2353], ["S", "2b", 0, 0.2532, 0.5]], "relaxed_in": "r²SCAN+rVV10", "starting_structure": "a calculated one, made by putting other elements into a structure from the Materials Project or the Crystallography Open Database and relaxing it with the learned potential PET-OMat", "slab": {"atoms": 32, "thickness_A": 22.5, "surface_cell": {"a": 6.37, "b": 7.58, "gamma": 114.8}}}, "values": {"mean_surface_energy_J_per_m2": 0.43, "ionisation_energy_eV": [5.38, 5.21], "electron_affinity_eV": [4.78, 4.61], "ionisation_energy_hse06_eV": [5.66, 5.47], "electron_affinity_hse06_eV": [4.6, 4.41], "mean_tensile_surface_stress_averaged_over_directions_N_per_m": 0.2, "outer_atoms_move_out_from_slab_middle_A": [{"Te": 0.04}, {"Ag": -1.31}]}, "ground_state": {"method": "r²SCAN+rVV10", "program": "dft", "energy_above_hull_meV_per_atom": 22, "magnetic_order": "none"}, "notes_on_the_results": {"notes": ["Relaxing moves Ag atoms by up to 1.5 Å, so the values are of a face that has rearranged, and may no longer end as it was cut.", "The values leave out spin–orbit coupling, which takes the crystal's gap from 0.60 to 0.49 eV, and can move both band edges.", "Another cut of this face gives 0.51 J/m²."]}, "run_times": {"this_property": ["The learned potential PET-OMat, first guess at the structure, which DFT may not use (8 atoms): 19 s on 4 vCPUs (Intel Xeon).", "The learned potential PET-OMat, screening and relaxations of candidate slabs, 3 runs (at most 128 atoms): from 40 s (1 face) to 4.5 min (15 faces) on 16 vCPUs, summing to 6.9 min.", "r²SCAN+rVV10 single point, 20 runs: from 18 s (24 atoms, 9 k-points, cell with vacuum) to 1.9 min (64 atoms, 15 k-points, cell with vacuum) on 16 vCPUs (AMD EPYC), summing to 13 min.", "r²SCAN+rVV10 single point, 3 runs (8 atoms): from 30 s (140 k-points) to 39 s (120 k-points) on 4 vCPUs (AMD EPYC), summing to 1.8 min.", "r²SCAN+rVV10 relaxation in a fixed cell, 10 runs (cell with vacuum): from 45 s (24 atoms, 12 k-points, 6 steps) to 3.4 min (64 atoms, 8 k-points, 8 steps) on 16 vCPUs (AMD EPYC), summing to 14 min.", "r²SCAN+rVV10 single point with band energies, 5 runs (cell with vacuum): from 66 s (32 atoms, 20 k-points, bands at 20 k-points) to 3.1 min (64 atoms, 15 k-points, bands at 14 k-points) on 16 vCPUs (AMD EPYC), summing to 7.9 min.", "r²SCAN+rVV10 single point with band energies, 2 runs (8 atoms, bands at 1 k-point): 17 s (60 k-points) and 18 s (75 k-points) on 4 vCPUs (AMD EPYC).", "HSE06 single point with band energies (8 atoms, 60 k-points, bands at 1 k-point): 43 s on 16 vCPUs (AMD EPYC).", "HSE06 single point, 5 runs: from 1.9 min (8 atoms, 60 k-points) to 17 min (24 atoms, 9 k-points, cell with vacuum) on 16 vCPUs (AMD EPYC), summing to 57 min.", "HSE06 single point (48 atoms, 6 k-points, cell with vacuum): 3.3 h on 32 vCPUs (AMD EPYC).", "Together these used 132 vCPU-hours.", "These runs were for 5 cuts of its faces together."]}}